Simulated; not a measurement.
{"formula": "Fe2Ni5Ir2", "space_group": "C2/m", "property": "magnetic ground state among collinear orders", "method": {"name": "r²SCAN", "program": "dft", "known_error": "On metals of V to Ni other than oxides and halides in our tests, it told rightly whether a magnet has a net moment or is an antiferromagnet in 82 of 96, made strong magnets' net moments 14% too large on average, and gave moments to 13 of 22 that have no magnetic order. Its competing phases and elements may have used any of our builds. Put on one zero, their energies agreed within 0.13 meV per atom in nine of ten, but about one magnetic run in fifty ended in another state."}, "notes": ["The moments are spins alone, and a site's is that within a sphere whose radius is about 0.4 of its atom's shortest bond.", "A label such as Ni1 counts that element's sites, in the structure's order.", "The values with spin–orbit coupling rest on a further run, with no atom moved and the spins started along c. All the others leave it out.", "Moments that are too large can reverse the polarisation's sign, as they do in iron.", "r²SCAN puts the magnetic metals Cr, Fe and Co too low in energy beside many of their compounds, so one that has been made can seem unstable, most of all where that element is among its competing phases.", "In our tests r²SCAN made most magnetic metals' net moments too large, a few by over half. A weak moment can be several times too large, and even a large one may not be real."], "caution": "Some of these results are doubtful; see the notes after them.", "structure": {"cell": {"a": 13.275, "b": 2.617, "c": 6.342, "beta": 103.59}, "sites": [["Fe", "4i", 0.3439, 0, 0.0073], ["Ni", "2a", 0, 0, 0], ["Ni", "4i", 0.0713, 0, 0.6661], ["Ni", "4i", 0.4135, 0, 0.672], ["Ir", "4i", 0.2582, 0, 0.3231]], "relaxed_in": "r²SCAN", "starting_structure": "a calculated one from the Alexandria database"}, "values": {"magnetic_order": "ferromagnetic", "kind_of_order_is_decided_in_this_method": true, "net_moment_μB_per_formula_unit": 10.81, "magnetisation_T": 1.18, "site_moments_μB": {"Fe": 3.1, "Ni1": 0.88, "Ni2": 0.85, "Ni3": 0.82, "Ir": 0.45}, "spin_polarisation_at_fermi_level_percent": -52, "with_spin_orbit": {"sizes_of_spin_moments_μB": {"Fe": 3.09, "Ni": 0.83, "Ir": 0.42}, "net_spin_moment_μB_per_formula_unit": 10.7}, "without_it_on_the_same_k_points": {"sizes_of_spin_moments_μB": {"Fe": 3.1, "Ni": 0.84, "Ir": 0.46}, "net_spin_moment_μB_per_formula_unit": 10.83}, "list_of_orders": [{"order": "parallel spins", "energy_meV_per_magnetic_atom": 0}, {"order": "spins opposed in none of the Fe–Fe pairs at 2.62 Å, none at 2.80 Å, none at 4.17 Å and half at 6.34 Å", "energy_meV_per_magnetic_atom": 13.6}, {"order": "spins opposed in none of the Fe–Fe pairs at 2.62 Å, none at 2.80 Å, none at 4.17 Å and all at 6.34 Å", "energy_meV_per_magnetic_atom": 26}, {"order": "spins opposed in none of the Fe–Fe pairs at 2.62 Å, all at 2.80 Å, none at 4.17 Å and none at 6.34 Å", "energy_meV_per_magnetic_atom": 42}, {"order": "spins opposed in all of the Fe–Fe pairs at 2.62 Å, half at 2.80 Å, none at 4.17 Å and none at 6.34 Å", "energy_meV_per_magnetic_atom": 81}]}, "ground_state": {"method": "r²SCAN", "program": "dft", "energy_above_hull_meV_per_atom": 94}, "notes_on_the_results": {"notes": ["By their coarse meshes of k-points, the list's energies can be several meV off.", "The polarisation is averaged over about 0.1 eV, and is negative since it favours the minority spin.", "This is the lowest state found from 15 collinear starts. The list's distances and energies, per Fe or Ni atom, are from rougher runs with fewer k-points, on the structure relaxed from parallel spins. With the two compared states relaxed and with the full k-points, the best other state of short period (spins opposed in none of the pairs at 2.62 Å, none at 2.80 Å, none at 4.17 Å and all at 6.34 Å) lies 24 meV per Fe or Ni atom higher. An order that turns over less often, as with two layers up and two down, or unevenly, as with one spin in four, lies closer to parallel spins, at +12.8 meV per Fe or Ni atom with the full k-points, but isn't counted as the best other state. The list leaves out further states, from +50 up."]}}